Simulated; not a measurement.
{"formula": "Sr2NiCu6Zn", "space_group": "C2/m", "property": "plasma frequency and Fermi velocity", "method": {"name": "r²SCAN", "program": "The DFT code and BoltzTraP2 26.3.1", "known_error": "In our tests on 28 metals, its plasma frequencies missed the measured ones by 13% in the median and were mostly too high, most of all in the magnets Fe and FeSn, at 1.7 and 2.6 times the measured."}, "notes": ["BoltzTraP2 interpolated the bands from 913 irreducible k-points. The sums over the Fermi surface are at 300 K, without spin–orbit coupling. The plasma frequency is Drude's, unscreened. All electrons are taken to have one mean free path λ, which isn't calculated. Correlations that make electrons heavier are left out."], "structure": {"cell": {"a": 11.967, "b": 4.989, "c": 8.265, "beta": 132.57}, "sites": [["Sr", "4i", 0.2612, 0, 0.7055], ["Ni", "2a", 0, 0, 0], ["Cu", "4i", 0.2488, 0, 0.0919], ["Cu", "8j", 0.0327, 0.2466, 0.7837], ["Zn", "2d", 0, 0.5, 0.5]], "relaxed_in": "r²SCAN", "starting_structure": "a calculated one from the Alexandria database"}, "values": {"plasma_frequency_eV": 3.49, "rms_fermi_velocity_1e5_m_per_s": 4.28, "resistivity_times_mean_free_path_1e-16_ohm_m2": 18.7, "lowest_plasma_frequency_eV": 2.84, "highest_plasma_frequency_eV": 4.04, "resistivity_times_mean_free_path_along_best_axis_1e-16_ohm_m2": 15.2, "resistivity_times_mean_free_path_along_worst_axis_1e-16_ohm_m2": 26.3}, "ground_state": {"method": "r²SCAN", "program": "dft", "energy_above_hull_meV_per_atom": 68, "magnetic_order": "none"}, "notes_on_the_results": {"notes": ["The plasma frequency is 4.04 eV along b, 3.47 at 13° from c and 2.84 at 13° from the normal to the bc plane, with a root mean square of 3.49. On their own k-mesh, these sums have 0.46 states per eV and atom at the Fermi level.", "The resistivity times λ is 15.2 × 10⁻¹⁶ Ω m² along b, 17.6 at 15° from c and 26.3 at 15° from the normal to the bc plane, with a harmonic mean of 18.7."]}, "run_times": {"this_property": ["r²SCAN single point with band energies, 5 runs (10 atoms, 256 k-points): from 17 s (bands at 137 k-points) to 31 s (bands at 913 k-points) on 16 vCPUs, summing to 2.1 min.", "BoltzTraP2, band interpolation and Boltzmann transport, 3 runs (10 atoms, 4 bands): from 3 s (137 irreducible k-points) to 6 s (913 irreducible k-points) on 4 vCPUs (AMD EPYC), summing to 13 s.", "Together these used 34 vCPU-minutes."]}}